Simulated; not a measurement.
{"formula": "RbMnFeCl5", "space_group": "C2/c", "property": "altermagnetism and spin splitting", "method": {"name": "r²SCAN+U+rVV10 (U = 1.7 eV on Mn and 2.5 eV on Fe)", "program": "dft", "known_error": "Its classing of a given order agreed with a second analysis for all 137 antiferromagnets in our tests, so it is as sure as the calculated order and structure."}, "notes": ["These values belong to the calculated collinear order, which may well not be the real one, and another order would have others.", "The remaining notes are on the crystal's structure and ground state.", "In our tests on five chlorides and bromides, the gap in r²SCAN with a U was up to 1.5 eV too narrow.", "r²SCAN+U+rVV10 can choose the wrong magnetic order, or give one to a crystal that really has none."], "values": {"is_altermagnet": false, "largest_spin_moment_within_a_sphere_μB": 4.43, "best_other_order_less_best_altermagnet_meV_per_magnetic_atom": -6.0}, "structure": {"cell": {"a": 8.542, "b": 11.654, "c": 9.164, "beta": 110.47}, "sites": [["Rb", "4e", 0, 0.3452, 0.25], ["Mn", "4a", 0, 0, 0], ["Fe", "4e", 0, 0.6847, 0.25], ["Cl", "4e", 0, 0.0698, 0.25], ["Cl", "8f", 0.1091, 0.2008, 0.6016], ["Cl", "8f", 0.1886, 0.4269, 0.945]], "relaxed_in": "r²SCAN+U+rVV10 (U = 1.7 eV on Mn and 2.5 eV on Fe)", "starting_structure": "a calculated one from the Alexandria database"}, "ground_state": {"method": "r²SCAN+U+rVV10", "program": "dft", "energy_above_hull_meV_per_atom": 48, "magnetic_order": "antiferromagnetic"}, "notes_on_the_results": {"notes": ["In the calculated order, spins are opposed in half of the Fe–Mn pairs at 4.33 Å and in all of the Mn–Mn pairs at 4.58 Å. The real crystal's pattern can be another.", "It isn't an altermagnet, since a translation takes one spin's atoms to the other's, which makes the two spins' bands the same at every k-point. Of the orders that were searched, the best altermagnet lies 6 meV per Mn or Fe atom higher. That compares the best order of each sort on the structure and k-points of the search's rougher runs, and so leaves out what each gains by relaxing."]}}